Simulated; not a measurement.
{"material": "amorphous GeO₂ on InAs", "family": "amorphous insulators on silicon, germanium and other cubic channels", "design": {"channel": "InAs", "host": "Ge", "guest": null, "share": 0.4, "nitrogen": 0}, "what": "one periodic stack of amorphous GeO₂ and InAs(001), with two interfaces", "formula": "In48As40Ge57O126", "method": "A stack is periodic, with two abrupt interfaces on InAs(001), and has no native oxide, interlayer, hydrogen or fixed charge. Both of the channel's faces end in In. The insulator has just enough extra anions to take the electrons of the faces' cut bonds. The insulator was melted and quenched between the faces by the learned potential PET-MAD, with every mass set to 25 u, under restraints that keep the channel whole, its back bonds free of anions, the anions apart and the film unpolarised. Then r²SCAN relaxed it for up to about eight steps at one k-point, with the channel's inner planes held, and lined up the two sides by the potentials at their atoms. The insulator's edges are medians over 6 cells of the glass alone, which PET-MAD quenched and r²SCAN relaxed. They are from PBE0 with 1/ε∞ of exact exchange, in one snapshot of PET-MAD's zero-point and 300 K vibrations. The channel's edges are HSE06's at r²SCAN's lattice, with the valence edge raised as spin–orbit coupling raises r²SCAN's. The code is our DFT code, but for the channel's lattice and spin–orbit shift and the glass's ε∞, which are VASP's.", "check_against_measurements": {"summary": "This method failed its check, against internal photoemission from one group on 12 channels and photoemission from seven groups on silicon. Between channels, a change in the insulator's conduction edge over the channel's valence edge was 0.68 eV off (root mean square), where 0.5 was allowed and predicting no change gives 0.70. A change of insulator was 0.69 eV off for electrons, against 0.64, and 0.87 for holes, against 0.92. Without silica, both were about twice as far off as predicting no change. Against internal photoemission, the conduction edges of insulators other than silica lay 0.5 eV too low on silicon, on average, and 0.5 eV too high on germanium. Barriers for holes were 0.7 eV too high on average, and Al₂O₃'s and HfO₂'s on silicon 0.9 to 2.3 eV too high. Nine of the alloy channels weren't compared, SiGe among them. The channel's gap, which the barrier for electrons subtracts, is unchecked, as are the density, the permittivity and the bonds.", "properties": {}}, "caveats": ["The potential feels no long-range field, and it sets where the ions near the interface end up, and so the interface's dipole. Melting eight pairs again in r²SCAN moved their mean barriers by up to 0.7 eV, and the standard errors leave that out.", "A stack has a gap if r²SCAN gives it over 0.3 eV at its one k-point. The others are averaged in, and the mean is unsound if they are the majority.", "By our own rule, a cell is partly crystallised if its cations' strongest Bragg peak is over half a perfect crystal's. Glassy ones have 0.15 to 0.4 of it, and some lie between.", "The hybrid's gaps of these glasses can miss those of real films by about 2 eV either way. Silica's is 9.9 eV against a measured 8.9 (Afanas'ev and Stesmans, 2000)."], "this_stack": {"electron_barrier_ev": 2.179, "hole_barrier_ev": 4.23, "r2scan_gap_at_one_k_point_ev": 1.225}, "mean_of_all_stacks": {"electron_barrier_ev": 2.138, "hole_barrier_ev": 4.271, "percent_with_a_gap": 90.0}, "partly_crystallised": false, "strongest_bragg_peak_of_the_cations": 0.159, "mean_atom_of_the_channel_faces": {"bonds_to_insulator_anions": 2.5, "bonds_to_insulator_cations": 0.0, "bonds_along_the_face": 0.0, "share_with_under_four_bonds": 0.0}, "largest_force_left_ev_angstrom": 0.02, "quench_ps": 14.4, "structure_from_learned_potential": {"lattice_angstrom": [[12.219, 0.0, 0.0], [0.0, 12.219, 0.0], [0.0, 0.0, 35.98]], "sites_fractional": [["In", 0.0296, 0.9868, 0.4324], ["In", 0.2221, 0.2324, 0.414], ["In", 0.9997, 0.5078, 0.4139], ["In", 0.2425, 0.7671, 0.428], ["In", 0.5014, 0.9878, 0.4271], ["In", 0.7552, 0.2734, 0.4193], ["In", 0.5045, 0.5142, 0.4212], ["In", 0.72, 0.7152, 0.4317], ["As", 0.1186, 0.375, 0.3738], ["As", 0.3801, 0.1207, 0.3838], ["As", 0.1271, 0.8808, 0.3789], ["As", 0.3712, 0.6416, 0.3833], ["As", 0.6203, 0.3842, 0.3778], ["As", 0.8823, 0.1244, 0.387], ["As", 0.6329, 0.8705, 0.3857], ["As", 0.8658, 0.6368, 0.3811], ["In", 0.9879, 0.2404, 0.3379], ["In", 0.254, 0.0028, 0.3382], ["In", 0.9993, 0.7527, 0.3389], ["In", 0.2584, 0.5095, 0.3398], ["In", 0.5005, 0.2515, 0.3391], ["In", 0.7549, 0.0041, 0.3426], ["In", 0.5035, 0.7545, 0.3407], ["In", 0.752, 0.5033, 0.3383], ["As", 0.125, 0.125, 0.2971], ["As", 0.375, 0.375, 0.2971], ["As", 0.125, 0.625, 0.2971], ["As", 0.375, 0.875, 0.2971], ["As", 0.625, 0.125, 0.2971], ["As", 0.875, 0.375, 0.2971], ["As", 0.625, 0.625, 0.2971], ["As", 0.875, 0.875, 0.2971], ["In", 0.0, 0.0, 0.2547], ["In", 0.25, 0.25, 0.2547], ["In", 0.0, 0.5, 0.2547], ["In", 0.25, 0.75, 0.2547], ["In", 0.5, 0.0, 0.2547], ["In", 0.75, 0.25, 0.2547], ["In", 0.5, 0.5, 0.2547], ["In", 0.75, 0.75, 0.2547], ["As", 0.125, 0.375, 0.2122], ["As", 0.375, 0.125, 0.2122], ["As", 0.125, 0.875, 0.2122], ["As", 0.375, 0.625, 0.2122], ["As", 0.625, 0.375, 0.2122], ["As", 0.875, 0.125, 0.2122], ["As", 0.625, 0.875, 0.2122], ["As", 0.875, 0.625, 0.2122], ["In", 0.0, 0.25, 0.1698], ["In", 0.25, 0.0, 0.1698], ["In", 0.0, 0.75, 0.1698], ["In", 0.25, 0.5, 0.1698], ["In", 0.5, 0.25, 0.1698], ["In", 0.75, 0.0, 0.1698], ["In", 0.5, 0.75, 0.1698], ["In", 0.75, 0.5, 0.1698], ["As", 0.125, 0.125, 0.1273], ["As", 0.375, 0.375, 0.1273], ["As", 0.125, 0.625, 0.1273], ["As", 0.375, 0.875, 0.1273], ["As", 0.625, 0.125, 0.1273], ["As", 0.875, 0.375, 0.1273], ["As", 0.625, 0.625, 0.1273], ["As", 0.875, 0.875, 0.1273], ["In", 0.005, 0.9969, 0.0843], ["In", 0.227, 0.2685, 0.0883], ["In", 0.9892, 0.516, 0.0847], ["In", 0.2475, 0.7524, 0.082], ["In", 0.5033, 0.9972, 0.0873], ["In", 0.7597, 0.2407, 0.085], ["In", 0.5101, 0.496, 0.0846], ["In", 0.7508, 0.7461, 0.0849], ["As", 0.1245, 0.4001, 0.0408], ["As", 0.3616, 0.1372, 0.0559], ["As", 0.1308, 0.8863, 0.0379], ["As", 0.3967, 0.634, 0.0446], ["As", 0.6387, 0.3698, 0.0425], ["As", 0.904, 0.1419, 0.0427], ["As", 0.6218, 0.8703, 0.0438], ["As", 0.8608, 0.6216, 0.0382], ["In", 0.9966, 0.3261, 0.9884], ["In", 0.3108, 0.0076, 0.003], ["In", 0.9789, 0.7717, 0.0028], ["In", 0.2859, 0.4999, 0.0043], ["In", 0.4819, 0.2562, 0.0129], ["In", 0.7739, 0.9958, 0.0161], ["In", 0.4808, 0.7727, 0.9935], ["In", 0.7536, 0.4664, 0.9873], ["Ge", 0.4242, 0.5243, 0.6587], ["Ge", 0.134, 0.5663, 0.4832], ["O", 0.9554, 0.809, 0.7504], ["O", 0.6776, 0.3706, 0.8529], ["O", 0.4572, 0.0064, 0.8297], ["O", 0.7412, 0.2283, 0.7099], ["O", 0.0978, 0.2625, 0.9509], ["Ge", 0.5322, 0.467, 0.5761], ["O", 0.5785, 0.9649, 0.5959], ["O", 0.9509, 0.2541, 0.7316], ["Ge", 0.4336, 0.8749, 0.8111], ["O", 0.3431, 0.9599, 0.525], ["O", 0.4547, 0.5311, 0.9269], ["O", 0.091, 0.4427, 0.7147], ["O", 0.0175, 0.482, 0.4739], ["O", 0.8885, 0.9682, 0.4607], ["O", 0.268, 0.0862, 0.789], ["Ge", 0.2686, 0.9723, 0.7587], ["Ge", 0.7653, 0.6748, 0.8855], ["O", 0.0293, 0.6925, 0.9511], ["Ge", 0.0913, 0.9077, 0.6486], ["O", 0.2575, 0.619, 0.965], ["O", 0.7592, 0.7583, 0.9257], ["Ge", 0.7008, 0.1865, 0.6649], ["O", 0.6086, 0.6083, 0.4498], ["O", 0.4322, 0.3669, 0.5704], ["Ge", 0.0466, 0.5773, 0.7207], ["Ge", 0.4433, 0.2544, 0.6778], ["Ge", 0.2288, 0.1142, 0.6812], ["O", 0.1564, 0.9543, 0.8635], ["O", 0.9217, 0.7246, 0.5746], ["O", 0.0984, 0.5394, 0.9109], ["O", 0.9725, 0.5789, 0.7626], ["O", 0.2032, 0.7502, 0.8989], ["Ge", 0.4763, 0.8736, 0.6103], ["Ge", 0.8185, 0.0546, 0.5424], ["O", 0.0361, 0.0422, 0.7518], ["Ge", 0.014, 0.9643, 0.8606], ["Ge", 0.1376, 0.7958, 0.5077], ["Ge", 0.927, 0.7871, 0.703], ["O", 0.5215, 0.5685, 0.5414], ["Ge", 0.6246, 0.154, 0.4932], ["O", 0.1571, 0.2256, 0.6996], ["O", 0.282, 0.3757, 0.9133], ["Ge", 0.7087, 0.9693, 0.6167], ["O", 0.6715, 0.438, 0.9338], ["O", 0.7429, 0.907, 0.7592], ["O", 0.2688, 0.0154, 0.7131], ["Ge", 0.4132, 0.3959, 0.9306], ["Ge", 0.5877, 0.5854, 0.9344], ["Ge", 0.0106, 0.2276, 0.8501], ["O", 0.9597, 0.0792, 0.5384], ["O", 0.3414, 0.1714, 0.6579], ["O", 0.5035, 0.6078, 0.6879], ["O", 0.2785, 0.1474, 0.9318], ["Ge", 0.8019, 0.3762, 0.8284], ["O", 0.8986, 0.386, 0.5858], ["O", 0.7054, 0.983, 0.8302], ["O", 0.1702, 0.7877, 0.6505], ["O", 0.5729, 0.9176, 0.9616], ["O", 0.3602, 0.1503, 0.5723], ["O", 0.4042, 0.3924, 0.6762], ["O", 0.7876, 0.92, 0.5296], ["O", 0.2959, 0.5907, 0.6541], ["O", 0.874, 0.8965, 0.9776], ["Ge", 0.5643, 0.0582, 0.9525], ["Ge", 0.742, 0.3331, 0.7436], ["O", 0.7058, 0.0421, 0.6595], ["Ge", 0.8632, 0.9536, 0.9319], ["O", 0.7224, 0.2223, 0.9077], ["Ge", 0.7893, 0.4655, 0.5698], ["O", 0.8467, 0.0947, 0.7846], ["O", 0.5684, 0.7889, 0.7284], ["O", 0.7724, 0.5847, 0.597], ["O", 0.9754, 0.9069, 0.8182], ["O", 0.1298, 0.2623, 0.8733], ["O", 0.1689, 0.6526, 0.7197], ["O", 0.9666, 0.0984, 0.865], ["O", 0.3331, 0.1598, 0.8619], ["Ge", 0.8308, 0.5597, 0.7677], ["O", 0.3442, 0.9418, 0.9043], ["O", 0.3796, 0.4131, 0.4429], ["Ge", 0.9184, 0.2891, 0.6209], ["O", 0.5642, 0.0348, 0.4769], ["Ge", 0.4851, 0.75, 0.6921], ["Ge", 0.7894, 0.1862, 0.9481], ["Ge", 0.7232, 0.026, 0.7842], ["O", 0.955, 0.8981, 0.8995], ["O", 0.6607, 0.4034, 0.5731], ["O", 0.7855, 0.7863, 0.6967], ["O", 0.5399, 0.7295, 0.9404], ["O", 0.8314, 0.2956, 0.9755], ["O", 0.896, 0.0936, 0.9423], ["O", 0.9071, 0.3265, 0.8573], ["O", 0.8442, 0.4109, 0.4416], ["Ge", 0.2419, 0.6995, 0.6809], ["O", 0.1573, 0.8102, 0.5571], ["O", 0.0751, 0.6652, 0.5101], ["O", 0.1508, 0.0373, 0.6499], ["O", 0.7595, 0.8327, 0.618], ["O", 0.8235, 0.4741, 0.5217], ["O", 0.3324, 0.8102, 0.8381], ["Ge", 0.8679, 0.8664, 0.4932], ["O", 0.133, 0.2216, 0.5323], ["O", 0.5035, 0.5272, 0.6185], ["Ge", 0.029, 0.9114, 0.7728], ["O", 0.8138, 0.5124, 0.8136], ["O", 0.6431, 0.5923, 0.9794], ["O", 0.4631, 0.109, 0.982], ["Ge", 0.383, 0.8491, 0.4971], ["O", 0.347, 0.7756, 0.701], ["O", 0.5595, 0.8082, 0.8078], ["Ge", 0.5471, 0.7089, 0.5459], ["O", 0.9668, 0.6543, 0.6889], ["O", 0.9894, 0.8996, 0.6823], ["O", 0.35, 0.9404, 0.6059], ["O", 0.5769, 0.8506, 0.8804], ["O", 0.3441, 0.8616, 0.9842], ["O", 0.1495, 0.6098, 0.4372], ["O", 0.7573, 0.1462, 0.5127], ["O", 0.1087, 0.1337, 0.4518], ["O", 0.6866, 0.735, 0.5498], ["Ge", 0.2599, 0.8618, 0.8762], ["O", 0.8249, 0.7445, 0.4753], ["O", 0.6027, 0.3435, 0.7556], ["O", 0.3947, 0.374, 0.9797], ["O", 0.0393, 0.2219, 0.8025], ["O", 0.5067, 0.7858, 0.5073], ["O", 0.1806, 0.3238, 0.4641], ["O", 0.4474, 0.2024, 0.7232], ["O", 0.9499, 0.2759, 0.4918], ["Ge", 0.646, 0.3415, 0.8991], ["Ge", 0.8959, 0.4089, 0.4867], ["Ge", 0.0192, 0.8272, 0.5696], ["Ge", 0.3047, 0.3878, 0.4819], ["O", 0.0101, 0.912, 0.6079], ["Ge", 0.3067, 0.0191, 0.5678], ["O", 0.7874, 0.0586, 0.5895], ["O", 0.3802, 0.8824, 0.4496], ["O", 0.787, 0.2476, 0.6325], ["O", 0.9211, 0.4823, 0.9634], ["Ge", 0.1672, 0.6536, 0.9314], ["O", 0.9805, 0.3471, 0.6594], ["O", 0.4685, 0.7549, 0.5835], ["O", 0.6152, 0.1028, 0.7663], ["O", 0.1646, 0.0331, 0.5712], ["O", 0.5571, 0.1983, 0.5337], ["O", 0.1303, 0.864, 0.4642], ["O", 0.2777, 0.7483, 0.4956], ["O", 0.793, 0.4625, 0.7328], ["Ge", 0.1946, 0.2609, 0.9167], ["O", 0.1677, 0.8775, 0.7709], ["Ge", 0.0664, 0.1343, 0.5644], ["O", 0.2431, 0.4981, 0.5052], ["Ge", 0.3705, 0.0823, 0.9006], ["Ge", 0.0459, 0.3139, 0.7008], ["O", 0.7669, 0.7576, 0.8458], ["O", 0.6841, 0.1162, 0.9746], ["O", 0.6431, 0.6019, 0.8885], ["O", 0.5185, 0.8358, 0.6546], ["O", 0.9942, 0.8616, 0.5209], ["Ge", 0.3771, 0.1208, 0.818], ["O", 0.5058, 0.3114, 0.9066], ["O", 0.8808, 0.5925, 0.8917], ["O", 0.5692, 0.2372, 0.6549], ["Ge", 0.4291, 0.245, 0.5452], ["Ge", 0.0854, 0.2323, 0.4869], ["O", 0.7444, 0.6721, 0.7645], ["Ge", 0.9635, 0.1574, 0.7675], ["O", 0.3893, 0.8984, 0.7659], ["O", 0.5133, 0.0875, 0.9084], ["Ge", 0.7072, 0.7857, 0.7375], ["Ge", 0.6578, 0.8516, 0.8406], ["O", 0.3546, 0.2741, 0.5049], ["O", 0.4522, 0.2305, 0.8008], ["O", 0.6385, 0.2521, 0.4592], ["Ge", 0.5337, 0.2198, 0.7613], ["O", 0.727, 0.9645, 0.9182], ["Ge", 0.7821, 0.7256, 0.5857], ["Ge", 0.968, 0.5696, 0.929], ["O", 0.8021, 0.2989, 0.787], ["O", 0.0171, 0.1953, 0.6048], ["Ge", 0.6359, 0.8401, 0.9245]]}, "structure_after_r2scan": {"lattice_angstrom": [[12.219, 0.0, 0.0], [0.0, 12.219, 0.0], [0.0, 0.0, 35.98]], "sites_fractional": [["In", 0.0372, 0.9718, 0.4331], ["In", 0.2242, 0.2257, 0.4134], ["In", 0.0018, 0.4997, 0.4139], ["In", 0.2481, 0.7562, 0.4269], ["In", 0.5033, 0.9785, 0.4265], ["In", 0.7571, 0.2628, 0.4201], ["In", 0.5072, 0.5038, 0.4217], ["In", 0.7212, 0.7041, 0.432], ["As", 0.1201, 0.3683, 0.3739], ["As", 0.3831, 0.1153, 0.3844], ["As", 0.1317, 0.8724, 0.3784], ["As", 0.3759, 0.6326, 0.3834], ["As", 0.6244, 0.3767, 0.3786], ["As", 0.8847, 0.1153, 0.3884], ["As", 0.6371, 0.8633, 0.3858], ["As", 0.8681, 0.6311, 0.3817], ["In", 0.9846, 0.2365, 0.3385], ["In", 0.2539, 0.002, 0.3384], ["In", 0.9977, 0.7501, 0.3389], ["In", 0.257, 0.5066, 0.3399], ["In", 0.4997, 0.2496, 0.3393], ["In", 0.7546, 0.0026, 0.3428], ["In", 0.5031, 0.7529, 0.3409], ["In", 0.7511, 0.5009, 0.3384], ["As", 0.125, 0.125, 0.2971], ["As", 0.375, 0.375, 0.2971], ["As", 0.125, 0.625, 0.2971], ["As", 0.375, 0.875, 0.2971], ["As", 0.625, 0.125, 0.2971], ["As", 0.875, 0.375, 0.2971], ["As", 0.625, 0.625, 0.2971], ["As", 0.875, 0.875, 0.2971], ["In", 0.0, 0.0, 0.2547], ["In", 0.25, 0.25, 0.2547], ["In", 0.0, 0.5, 0.2547], ["In", 0.25, 0.75, 0.2547], ["In", 0.5, 0.0, 0.2547], ["In", 0.75, 0.25, 0.2547], ["In", 0.5, 0.5, 0.2547], ["In", 0.75, 0.75, 0.2547], ["As", 0.125, 0.375, 0.2122], ["As", 0.375, 0.125, 0.2122], ["As", 0.125, 0.875, 0.2122], ["As", 0.375, 0.625, 0.2122], ["As", 0.625, 0.375, 0.2122], ["As", 0.875, 0.125, 0.2122], ["As", 0.625, 0.875, 0.2122], ["As", 0.875, 0.625, 0.2122], ["In", 0.0, 0.25, 0.1698], ["In", 0.25, 0.0, 0.1698], ["In", 0.0, 0.75, 0.1698], ["In", 0.25, 0.5, 0.1698], ["In", 0.5, 0.25, 0.1698], ["In", 0.75, 0.0, 0.1698], ["In", 0.5, 0.75, 0.1698], ["In", 0.75, 0.5, 0.1698], ["As", 0.125, 0.125, 0.1273], ["As", 0.375, 0.375, 0.1273], ["As", 0.125, 0.625, 0.1273], ["As", 0.375, 0.875, 0.1273], ["As", 0.625, 0.125, 0.1273], ["As", 0.875, 0.375, 0.1273], ["As", 0.625, 0.625, 0.1273], ["As", 0.875, 0.875, 0.1273], ["In", 0.0056, 0.9963, 0.0841], ["In", 0.2268, 0.2691, 0.088], ["In", 0.9902, 0.5144, 0.0838], ["In", 0.2482, 0.7498, 0.082], ["In", 0.5054, 0.9955, 0.0872], ["In", 0.7592, 0.2406, 0.0846], ["In", 0.5113, 0.4935, 0.0845], ["In", 0.7524, 0.7447, 0.0849], ["As", 0.1218, 0.3937, 0.0391], ["As", 0.3578, 0.1305, 0.0566], ["As", 0.1273, 0.8799, 0.0374], ["As", 0.396, 0.6297, 0.0442], ["As", 0.6339, 0.363, 0.0411], ["As", 0.902, 0.1392, 0.0414], ["As", 0.6213, 0.8668, 0.0432], ["As", 0.8558, 0.6156, 0.0377], ["In", 0.9901, 0.3077, 0.989], ["In", 0.3042, 0.9963, 0.0051], ["In", 0.9744, 0.7643, 0.0027], ["In", 0.2847, 0.4941, 0.004], ["In", 0.4745, 0.2484, 0.0124], ["In", 0.7706, 0.9927, 0.0145], ["In", 0.4835, 0.7643, 0.9932], ["In", 0.7489, 0.4551, 0.9857], ["Ge", 0.431, 0.4994, 0.6576], ["Ge", 0.1436, 0.5513, 0.4823], ["O", 0.9577, 0.784, 0.7505], ["O", 0.6711, 0.3582, 0.8511], ["O", 0.4577, 0.9877, 0.8283], ["O", 0.7482, 0.2022, 0.7074], ["O", 0.0815, 0.2675, 0.9449], ["Ge", 0.5392, 0.4463, 0.5757], ["O", 0.5862, 0.9385, 0.595], ["O", 0.9532, 0.2317, 0.7307], ["Ge", 0.4336, 0.8543, 0.8117], ["O", 0.3522, 0.9415, 0.5249], ["O", 0.4496, 0.5241, 0.9258], ["O", 0.0953, 0.4174, 0.7116], ["O", 0.0258, 0.4681, 0.4735], ["O", 0.8952, 0.9453, 0.4601], ["O", 0.2702, 0.0645, 0.7865], ["Ge", 0.2694, 0.947, 0.758], ["Ge", 0.7641, 0.6634, 0.886], ["O", 0.0253, 0.6831, 0.9517], ["Ge", 0.0966, 0.8809, 0.6476], ["O", 0.2546, 0.6143, 0.9653], ["O", 0.7577, 0.7474, 0.926], ["Ge", 0.7046, 0.1602, 0.663], ["O", 0.61, 0.5983, 0.4509], ["O", 0.4402, 0.3445, 0.5723], ["Ge", 0.0501, 0.551, 0.7188], ["Ge", 0.4451, 0.2271, 0.6755], ["Ge", 0.2313, 0.0873, 0.6805], ["O", 0.1567, 0.9409, 0.86], ["O", 0.9274, 0.6997, 0.5729], ["O", 0.0954, 0.5305, 0.9116], ["O", 0.9758, 0.5511, 0.7604], ["O", 0.1946, 0.7443, 0.8995], ["Ge", 0.4819, 0.8493, 0.609], ["Ge", 0.825, 0.0322, 0.5409], ["O", 0.0391, 0.0179, 0.7511], ["Ge", 0.0142, 0.9493, 0.8598], ["Ge", 0.1488, 0.7792, 0.5078], ["Ge", 0.9314, 0.7628, 0.7029], ["O", 0.5255, 0.5459, 0.5406], ["Ge", 0.6292, 0.1366, 0.4934], ["O", 0.1587, 0.1976, 0.6993], ["O", 0.2757, 0.3737, 0.9111], ["Ge", 0.7169, 0.9441, 0.6151], ["O", 0.6644, 0.426, 0.9325], ["O", 0.7437, 0.8778, 0.7614], ["O", 0.2704, 0.986, 0.7118], ["Ge", 0.4068, 0.3891, 0.9292], ["Ge", 0.5829, 0.5768, 0.9334], ["Ge", 0.0083, 0.2124, 0.8482], ["O", 0.9659, 0.0592, 0.5367], ["O", 0.3407, 0.1466, 0.6561], ["O", 0.5065, 0.5819, 0.6882], ["O", 0.2706, 0.1482, 0.9293], ["Ge", 0.795, 0.3546, 0.8267], ["O", 0.9039, 0.3624, 0.5852], ["O", 0.7033, 0.9697, 0.8287], ["O", 0.1755, 0.7604, 0.6484], ["O", 0.5708, 0.9104, 0.9601], ["O", 0.3622, 0.1315, 0.5717], ["O", 0.4108, 0.3662, 0.6736], ["O", 0.7943, 0.8971, 0.5288], ["O", 0.3023, 0.5649, 0.6526], ["O", 0.8726, 0.8909, 0.977], ["Ge", 0.556, 0.0505, 0.9518], ["Ge", 0.7419, 0.307, 0.7411], ["O", 0.7135, 0.0162, 0.6581], ["Ge", 0.8628, 0.9446, 0.9309], ["O", 0.7139, 0.2105, 0.9056], ["Ge", 0.7965, 0.4448, 0.5696], ["O", 0.845, 0.072, 0.7798], ["O", 0.572, 0.7666, 0.727], ["O", 0.7796, 0.5619, 0.5977], ["O", 0.9733, 0.8896, 0.8177], ["O", 0.1281, 0.2547, 0.8693], ["O", 0.1721, 0.6264, 0.7176], ["O", 0.9665, 0.0832, 0.8636], ["O", 0.3301, 0.1453, 0.8589], ["Ge", 0.8339, 0.5328, 0.7652], ["O", 0.3347, 0.9373, 0.9056], ["O", 0.3823, 0.3997, 0.442], ["Ge", 0.9202, 0.2626, 0.6194], ["O", 0.5668, 0.0189, 0.4769], ["Ge", 0.4886, 0.7244, 0.6912], ["Ge", 0.7833, 0.1768, 0.9458], ["Ge", 0.7221, 0.0039, 0.782], ["O", 0.9572, 0.8872, 0.8996], ["O", 0.6675, 0.3832, 0.5719], ["O", 0.7902, 0.7681, 0.6961], ["O", 0.5385, 0.7215, 0.9394], ["O", 0.8244, 0.2859, 0.9733], ["O", 0.8916, 0.0857, 0.9406], ["O", 0.9005, 0.306, 0.8553], ["O", 0.8506, 0.3972, 0.4423], ["Ge", 0.2469, 0.6733, 0.6792], ["O", 0.1643, 0.7892, 0.5576], ["O", 0.0845, 0.6497, 0.5093], ["O", 0.1543, 0.011, 0.6488], ["O", 0.7677, 0.8081, 0.6174], ["O", 0.8329, 0.4608, 0.5222], ["O", 0.3344, 0.7941, 0.8406], ["Ge", 0.8763, 0.8436, 0.4927], ["O", 0.142, 0.1982, 0.5323], ["O", 0.5139, 0.5078, 0.6183], ["Ge", 0.0297, 0.888, 0.7729], ["O", 0.8157, 0.4887, 0.8111], ["O", 0.6383, 0.5811, 0.9784], ["O", 0.4559, 0.1011, 0.9813], ["Ge", 0.3923, 0.8317, 0.4965], ["O", 0.3505, 0.7502, 0.6999], ["O", 0.5602, 0.7894, 0.8079], ["Ge", 0.5524, 0.6866, 0.5443], ["O", 0.9679, 0.6297, 0.688], ["O", 0.9988, 0.8728, 0.6828], ["O", 0.3578, 0.9203, 0.6056], ["O", 0.5762, 0.8405, 0.8796], ["O", 0.3453, 0.8523, 0.9863], ["O", 0.1568, 0.5974, 0.4365], ["O", 0.7632, 0.1246, 0.5117], ["O", 0.1111, 0.1216, 0.4512], ["O", 0.6921, 0.7103, 0.5494], ["Ge", 0.2584, 0.8517, 0.8768], ["O", 0.8316, 0.722, 0.4752], ["O", 0.6003, 0.3172, 0.7491], ["O", 0.389, 0.3657, 0.9781], ["O", 0.0362, 0.2022, 0.8007], ["O", 0.5162, 0.7668, 0.506], ["O", 0.1882, 0.3081, 0.4654], ["O", 0.4442, 0.1745, 0.7208], ["O", 0.9585, 0.2641, 0.4944], ["Ge", 0.6384, 0.3306, 0.8976], ["Ge", 0.905, 0.3959, 0.487], ["Ge", 0.025, 0.8027, 0.5687], ["Ge", 0.3131, 0.3727, 0.4821], ["O", 0.0132, 0.8852, 0.6077], ["Ge", 0.3126, 0.9985, 0.5676], ["O", 0.795, 0.0342, 0.5884], ["O", 0.3874, 0.8678, 0.4493], ["O", 0.7869, 0.2247, 0.6302], ["O", 0.9168, 0.474, 0.9646], ["Ge", 0.1629, 0.6453, 0.9318], ["O", 0.9806, 0.3186, 0.6585], ["O", 0.4712, 0.7331, 0.5812], ["O", 0.6153, 0.0761, 0.7612], ["O", 0.17, 0.0096, 0.5711], ["O", 0.564, 0.1765, 0.535], ["O", 0.1408, 0.8511, 0.4652], ["O", 0.2879, 0.7311, 0.4962], ["O", 0.7963, 0.4353, 0.7306], ["Ge", 0.1865, 0.2605, 0.9139], ["O", 0.1681, 0.8533, 0.7708], ["Ge", 0.0723, 0.111, 0.5635], ["O", 0.2514, 0.4833, 0.5052], ["Ge", 0.3628, 0.0775, 0.9001], ["Ge", 0.0485, 0.2876, 0.6995], ["O", 0.7674, 0.7451, 0.8459], ["O", 0.6787, 0.1067, 0.9726], ["O", 0.6412, 0.5919, 0.888], ["O", 0.5226, 0.8064, 0.6529], ["O", 0.0017, 0.8423, 0.5209], ["Ge", 0.3776, 0.101, 0.8162], ["O", 0.4974, 0.3037, 0.9045], ["O", 0.8795, 0.5813, 0.8918], ["O", 0.5711, 0.2059, 0.6534], ["Ge", 0.4361, 0.2251, 0.5457], ["Ge", 0.0919, 0.2165, 0.4874], ["O", 0.7467, 0.6443, 0.7614], ["Ge", 0.9654, 0.1331, 0.7659], ["O", 0.3882, 0.8711, 0.7661], ["O", 0.5058, 0.0802, 0.9076], ["Ge", 0.7104, 0.7617, 0.7366], ["Ge", 0.658, 0.8379, 0.8401], ["O", 0.3682, 0.2608, 0.5047], ["O", 0.4559, 0.2075, 0.7982], ["O", 0.6414, 0.2377, 0.4603], ["Ge", 0.5332, 0.1939, 0.7581], ["O", 0.7279, 0.9525, 0.916], ["Ge", 0.7887, 0.7014, 0.5849], ["Ge", 0.9647, 0.5591, 0.9299], ["O", 0.7904, 0.2733, 0.7862], ["O", 0.0199, 0.1697, 0.6039], ["Ge", 0.635, 0.8315, 0.9238]]}, "definitions": "The barrier for holes is the channel's valence edge less the insulator's, and that for electrons is the insulator's conduction edge less the channel's. By our own rule, the glass's valence edge passes over one filled level for every 20 anions, which in oxides usually puts it 0.2 to 0.7 eV under the highest, and with nitrogen can put it further. Its conduction edge passes over up to as many empty levels that are spread over fewer than ten atoms.", "run_times": ["r²SCAN and HSE06 on the channel's crystal in our DFT code (8 atoms): 52 s on 16 vCPUs (AMD EPYC).", "melt, quench and vibrations of the glass with PET-MAD, 6 runs (114 atoms): 2,234 to 2,953 s each on 4 vCPUs (AMD EPYC).", "r²SCAN relaxation of the glass in our DFT code, 6 runs (114 atoms): 148 to 634 s each on 16 vCPUs (AMD EPYC, Intel Xeon).", "levels of the glass in our DFT code, once with HSE06 and twice with dielectric-dependent PBE0, 6 runs (114 atoms): 408 to 4,064 s each on 16 vCPUs (AMD EPYC, Intel Xeon).", "melt and quench of the insulator on the channel with PET-MAD, 10 runs (271 atoms): 873 to 1,873 s each on 16 vCPUs (AMD EPYC, Intel Xeon).", "r²SCAN relaxation of the stack in our DFT code, 10 runs (271 atoms): 337 to 952 s each on 16 vCPUs (AMD EPYC, Intel Xeon)."]}